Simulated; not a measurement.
{"formula": "Al4Sb3As", "space_group": "P-43m", "property": "a dopant's or impurity's charge states, levels and formation energy", "of": {"defect": "Bi on Sb's site"}, "series": ["Guests on Sb's site in Al4Sb3As (P-43m)", "Bi on Sb's site in different crystals"], "results": {"r²SCAN+rVV10": {"method": {"name": "r²SCAN+rVV10 supercell at one k-point, searched from several starting structures in PBEsol, corrected for its size, and set against HSE06's band edges, with the energies of the states that are stable or nearly so from a larger supercell of 96 atoms at four k-points", "program": "VASP 6.6.1 for the supercells and the alignment of the band edges, and our DFT code for the host's permittivities, gap in HSE06 and competing phases, with our own scripts for the search, the relaxations and the size correction", "known_error": "As it's run here, against 16 measured levels of s and p elements on a site (12 in Si or Ge), this method was 0.09 eV off on average, or 7% of the gap (34% at worst), where guessing mid-gap is 31% off. That passed our mark. It gave no value for 2 more. The tests of the method as it's run here weren't blind: the calculation, and our rules for which values count, were refined after results on those cases had been seen, though nothing was fitted to them. Formation energies were checked only for 8 interstitial 3d metals in Si, and were 0.43 eV (16%) from measured ones on average, and mostly too low.", "formation_energies": "They are VASP's, all lowered by 0.05 eV, which is our DFT code's difference from it on single points at a charge of 0, each with its own elements. That is because VASP's PAW files here are lighter."}, "values": {"host_band_gap_in_HSE06_eV": 1.42, "stable_charges": [0], "transition_levels": [], "formation_energy_with_fermi_level_at_valence_band_top_eV": {"0": 0.12}, "formation_energy_with_fermi_level_in_mid_gap_eV": 0.12, "growth_for_these_energies": {"favours_the_defect": "most", "chemical_potentials_from_elements_at_0_K_eV": {"Bi": 0.0, "Sb": -0.48}, "in_equilibrium_with": ["the phases into which the crystal would decompose, in its place", "elemental Al", "elemental Bi", "solid AlSb from the Materials Project"]}}, "bader_charges": {"method": "Bader's partition of r²SCAN+rVV10's density in our DFT code, on VASP's structures and spins, in units of e. They are usually much smaller than formal charges.", "by_the_cell's_charge": {"0": {"guest": -1.7, "atom_that_it_replaces": -1.87, "nearest_neighbours": [{"element": "Al", "count": 4, "mean_charge": 1.87, "in_the_perfect_crystal": 1.91}]}}}, "second_code": {"method": "Our DFT code repeated the stable states in r²SCAN+rVV10 as single points on VASP's structures and spins, with its own PAW files and its own energies of the elements. It then searched each for a lower electronic state, with the spin free and the atoms held. The structures, the band edges, any change in a larger supercell and any hydrogen-like estimate are taken from the first calculation, so those aren't checked.", "formation_energy_from_the_elements_in_mid_gap": {"VASP_eV": 0.65, "dft_eV": 0.6, "difference_as_percent": -8.1}, "search_by_charge": {"0": "It found no state more than 0.05 eV lower."}}}, "HSE06": {"method": {"name": "HSE06 supercell at one k-point, with the atoms relaxed from where r²SCAN+rVV10 left them after a search in PBEsol, and corrected for its size, with r²SCAN+rVV10's changes of energy in a larger supercell of 96 atoms at four k-points", "program": "Our DFT code, after the semilocal runs in VASP 6.6.1, with our own scripts for the search, the relaxations and the size correction", "known_error": "As it's run here, against 18 measured levels of s and p elements on a site (13 in Si or Ge), this method was 0.08 eV off on average, or 9% of the gap (36% at worst), and mostly too high, where guessing mid-gap is 32% off. That passed our mark. The tests of the method as it's run here weren't blind: the calculation, and our rules for which values count, were refined after results on those cases had been seen, though nothing was fitted to them."}, "values": {"host_band_gap_eV": 1.42, "stable_charges": [0], "transition_levels": []}}, "DD-RSH-CAM": {"method": {"name": "DD-RSH-CAM supercell at one k-point, with the atoms relaxed from where r²SCAN+rVV10 left them after a search in PBEsol, and corrected for its size, with r²SCAN+rVV10's changes of energy in a larger supercell of 96 atoms at four k-points", "program": "Our DFT code, after the semilocal runs in VASP 6.6.1, with our own scripts for the search, the relaxations and the size correction", "known_error": "As it's run here, against 16 measured levels of s and p elements on a site (13 in Si or Ge), this method was 0.10 eV off on average, or 10% of the gap (42% at worst), and mostly too high, where guessing mid-gap is 31% off. That passed our mark. It gave no value for 2 more. The tests of the method as it's run here weren't blind: the calculation, and our rules for which values count, were refined after results on those cases had been seen, though nothing was fitted to them."}, "values": {"host_band_gap_eV": 1.47, "stable_charges": [0], "transition_levels": []}}}, "agreement": "The functionals r²SCAN+rVV10, HSE06 and DD-RSH-CAM agree that this defect stays neutral, with no donor or acceptor level. These results aren't independent: the hybrids start from r²SCAN+rVV10's structures and spins, or from each other's, and try no other charge, and r²SCAN+rVV10 takes HSE06's band edges.", "formation_energy_from_the_elements_in_mid_gap": {"about": "The guest comes from its element at 0 K, and any atom that it replaces returns to its own, so no compound limits their chemical potentials. The Fermi level is in the middle of HSE06's gap, and each method has its own lowest charge there. The elements have r²SCAN's structures and magnetic orders in each method, but for weak moments and moves worth under 0.05 eV, and any change that r²SCAN found in a larger supercell is added in each. Unless it's noted otherwise, the r²SCAN and rev-vdW-DF2 values are VASP's, shifted by our DFT code's difference from it on single points in r²SCAN. The HSE06 value comes from the same code and supercells as its levels, with no dispersion forces. The rev-vdW-DF2 value comes from single points in VASP on r²SCAN's structures and spins, at each charge within 0.5 eV of the lowest in r²SCAN. HSE06's and rev-vdW-DF2's formation energies haven't been checked against measurements.", "r²SCAN+rVV10": {"program": "VASP, shifted towards our DFT code", "charge": 0, "energy_eV": 0.6}, "HSE06": {"program": "our DFT code", "charge": 0, "energy_eV": 0.59, "by_charge_with_fermi_level_at_valence_band_top_eV": {"0": 0.59}}, "rev-vdW-DF2": {"program": "VASP, shifted towards our DFT code", "charge": 0, "energy_eV": 0.56}, "agreement": {"on_the_sign": "they agree", "spread_eV": 0.04, "spread_as_percent_of_the_mean_size": 7}}, "explaining_quantities": {"about": "These are for the first supercell, and the charges that came out stable, except those whose energy is only an estimate. Each functional relaxes from the last one's structure, and stops once it's predicted to gain under 8 meV more (16 in r²SCAN, after its first step), so distances may be a few hundredths of an Å off its own minimum, or still the last one's. One k-point can split bonds that should be equal, by as much as 6% for a soft centre in a narrow gap, and so a splitting of that size doesn't show a real distortion. A guest's move off its site may be false too. Orbitals are Kohn–Sham ones at the supercell's one k-point, which misses the band edges, and count from that functional's own valence-band top with no correction for the cell's charge, so they aren't transition levels. The nearest atoms needn't all be bonded.", "host_band_edges_on_r²SCAN+rVV10's_structure_with_the_mean_potentials_aligned": {"r²SCAN+rVV10": {"valence_band_top_eV": 0.0, "conduction_band_bottom_eV": 1.13}, "HSE06": {"valence_band_top_eV": -0.26, "conduction_band_bottom_eV": 1.17}}, "host_static_permittivity_in_r²SCAN_principal_values": [11.3, 11.3, 11.3], "r²SCAN+rVV10": {"moments_and_shares": "within VASP's atomic spheres", "nearest_atoms_of_the_replaced_atom_Å": {"Al": [2.65, 2.65, 2.65, 2.65]}, "by_charge": {"0": {"no_atom_moved_in_this_functional": true, "nearest_atoms_Å": {"Al": [2.71, 2.71, 2.71, 2.71]}, "guest_off_its_site_Å": 0.0, "largest_move_of_a_host_atom_Å": 0.06, "the_cell's_moment_μB": 0, "highest_filled_orbital": {"eV": -0.45, "percent_on_the_guest": 18}, "lowest_empty_orbital": {"eV": 1.63, "percent_on_the_guest": 3}}}}, "HSE06": {"moments_and_shares": "Hirshfeld's and Voronoi's, in our DFT code", "nearest_atoms_of_the_replaced_atom_Å": {"Al": [2.65, 2.65, 2.65, 2.65]}, "by_charge": {"0": {"no_atom_moved_in_this_functional": true, "nearest_atoms_Å": {"Al": [2.7, 2.7, 2.7, 2.71]}, "guest_off_its_site_Å": 0.0, "largest_move_of_a_host_atom_Å": 0.06, "the_cell's_moment_μB": 0, "highest_filled_orbital": {"eV": -0.48, "percent_on_the_guest": 9}, "lowest_empty_orbital": {"eV": 1.97, "percent_on_the_guest": 1}}}}, "DD-RSH-CAM": {"moments_and_shares": "Hirshfeld's and Voronoi's, in our DFT code", "nearest_atoms_of_the_replaced_atom_Å": {"Al": [2.65, 2.65, 2.65, 2.65]}, "by_charge": {"0": {"no_atom_moved_in_this_functional": true, "nearest_atoms_Å": {"Al": [2.7, 2.7, 2.7, 2.71]}, "guest_off_its_site_Å": 0.0, "largest_move_of_a_host_atom_Å": 0.06, "the_cell's_moment_μB": 0, "highest_filled_orbital": {"eV": -0.48, "percent_on_the_guest": 9}, "lowest_empty_orbital": {"eV": 2.01, "percent_on_the_guest": 1}}}}}, "structure": {"host": {"relaxed_in": "r²SCAN+rVV10", "relaxed_by": "our DFT code", "cell": {"a": 6.035}, "sites": [["Al", "4e", 0.2401, 0.2401, 0.2401], ["Sb", "3c", 0, 0.5, 0.5], ["As", "1a", 0, 0, 0]], "starting_structure": "an ordered model of a disordered alloy, made by putting other elements into a structure from the Materials Project or the Crystallography Open Database and relaxing it with the learned potential PET-OMat"}, "defect_in_r²SCAN+rVV10": {"supercell_vectors_Å": [[-6.035, -6.035, 6.035], [-6.035, 6.035, 6.035], [-6.035, 0.0, -12.07]], "the_16_nearest_atoms_from_the_guest_by_charge_Å": {"0": [["Al", 1.48, -1.61, -1.6], ["Al", -1.47, -1.61, 1.6], ["Al", -1.47, 1.6, -1.61], ["Al", 1.48, 1.6, 1.61], ["Sb", -3.02, 0.0, 3.02], ["Sb", -3.02, 3.02, 0.0], ["Sb", 3.02, 0.0, -3.02], ["Sb", -3.02, -0.01, -3.03], ["Sb", 3.03, 3.02, 0.0], ["Sb", -3.02, -3.03, 0.0], ["Sb", 3.03, 0.0, 3.03], ["Sb", 3.03, -3.03, 0.0], ["As", 0.0, 3.03, 3.03], ["As", 0.0, -3.03, -3.03], ["As", 0.0, 3.03, -3.03], ["As", 0.0, -3.04, 3.03]]}}}, "notes": {"on all the methods": ["Charges from +2 to −2 were calculated, in a supercell of 48 atoms whose images lie 10.5 Å apart. There, at one mean-value k-point, away from Γ, VASP relaxed 20 defect structures with PBEsol, and then, with r²SCAN+rVV10, the best at each charge that the defect held. A relaxation stops, often at its first step in the second functional, once it is predicted to gain under 4 meV more in the first or 8 meV in the second (16 after its first step), and that gain is counted. One that runs out of steps may have up to 50 meV left. The size correction (after Kumagai and Oba) uses a static permittivity of 11.3. Of the structures in PBEsol, 4 began from random distortions, at a charge of 0. Where PBEsol left other forms near the best there, the lowest few were relaxed in r²SCAN+rVV10 too. That stage found no clearly lower state that is counted.", "Spin–orbit coupling is left out, and could move a level in the 6p shell of Bi by half an eV or more, though hardly one in its 6s shell.", "An electron that might trap itself beside it wasn't sought.", "Only the nearest neighbours are listed, so longer bonds may be left out.", "Every value leaves out spin–orbit coupling, which in r²SCAN+rVV10 narrows the host's gap by 0.18 eV (16%).", "The host was relaxed with its symmetry kept. On a coarser k-mesh that both codes took, VASP's gap with the supercell's PAW files differs from our DFT code's in HSE06 by +0.018 eV (+1.3%), and in DD-RSH-CAM by +0.088 eV (+6.0%). The conduction-band bottom is set by our DFT code's gap, so depths below it from VASP's cells would change by as much against VASP's own.", "DD-RSH-CAM's share of exact exchange comes from the electronic permittivity in r²SCAN, and wasn't made self-consistent. Fitted to the screening in the random-phase approximation on r²SCAN's bands, its inverse range is 1.16 Å⁻¹.", "The search can still miss a lower structure. In 91 settled defects of a random sample, twelve further random starting structures at each charge that they held lowered the least energy at some Fermi level by over 0.1 eV in 11, in r²SCAN's first supercell. The median of those falls was 0.4 eV (17% of the gap), and the largest 1.9 eV. Counting unstable charges too, 27 of 424 states fell by over 0.1 eV. This record's values include no such further random structures.", "To scale any error here, 0.1 eV is 7% of this crystal's gap in HSE06. The tests and other runs of ours that the methods' notes cite mostly used earlier builds of the programs."], "on r²SCAN+rVV10": ["Aligned by the mean electrostatic potential, HSE06's valence-band top lies 0.26 eV below r²SCAN+rVV10's, and its conduction-band bottom 0.04 eV above r²SCAN+rVV10's, whose gap is 1.13 eV with the supercell's settings. Unless it is said below, a deep level stays put while those edges move, so its depth changes by that edge's shift.", "With r²SCAN+rVV10, VASP also relaxed the states that are stable or nearly so in a larger supercell, of 96 atoms whose images lie 14.8 Å apart, and corrected them likewise. That changed their energies by +0.01 eV at 0. In that cell they and the perfect crystal were last relaxed with four k-points in place of one, which by itself changed their energies by up to 0.01 eV. The results include those changes, while the structures are the first cell's. Any other charge takes the change of the nearest one that was repeated. Counting from the valence-band top, the first cell alone gave no level in the gap.", "The defect is neutral at every Fermi level, with no level in the gap.", "At a charge of 0, it has 4 Al at 2.71 Å, where Sb had 4 Al at 2.65 Å.", "These energies put the crystal 26 meV per atom above its competing phases of other formulas, which is within the functional's error, so it is taken as level with them, which narrows the chemical potentials' range or fixes them.", "The chemical potentials rest on energies at 0 K in r²SCAN+rVV10, by our DFT code, of the elements, the host and any competing phases, each relaxed within its symmetry and searched for lower magnetic states in small cells. Those phases were picked from lists of known and predicted crystals by earlier calculations and learned potentials' estimates, so one may have been missed. Unmeasured cells that seem to be only the host with a little of the guest weren't counted."], "on HSE06": ["Our DFT code then relaxed the perfect cell and one of the defect's structures in HSE06, on the same lattice but without dispersion forces. The perfect cell's atoms moved by up to 0.01 Å, which gained 0.00 eV, and the defect's structures were given the same moves beforehand. The valence-band top and the gap of 1.42 eV are HSE06's by our DFT code for the crystal's own cell, whose atoms were relaxed likewise, but on a k-mesh and with its symmetry kept. That hardly changed the gap.", "At each structure's end our DFT code searched for a lower electronic state, with the net spin free. The atoms were held in that search, so it can miss a state that is lower only once they have moved. For the states that count it found none more than 0.03 eV lower.", "With r²SCAN+rVV10, VASP also relaxed the states that are stable or nearly so in a larger supercell, of 96 atoms whose images lie 14.8 Å apart, and corrected them likewise. That changed their energies by +0.01 eV at 0. In that cell they and the perfect crystal were last relaxed with four k-points in place of one, which by itself changed their energies by up to 0.01 eV. HSE06 wasn't run in that cell, and its energies at those charges are given the same changes. Any other charge takes the change of the nearest one that was repeated.", "The defect is neutral at every Fermi level, with no level found in the gap. No positive state was found to be stable in the gap. No negative state was found to be stable in the gap.", "Counting from the valence-band top, the study from r²SCAN+rVV10's energies, in the same gap, has no level in the gap.", "At a charge of 0, it has 4 Al at 2.70 Å, where Sb had 4 Al at 2.65 Å.", "The defect's own relaxation in HSE06 gained 0.00 eV at 0."], "on DD-RSH-CAM": ["Our DFT code then relaxed the perfect cell and one of the defect's structures in DD-RSH-CAM, on the same lattice but without dispersion forces. The perfect cell's atoms hardly moved. The valence-band top and the gap of 1.47 eV are DD-RSH-CAM's by our DFT code for the crystal's own cell, whose atoms were relaxed likewise, but on a k-mesh and with its symmetry kept. That hardly changed the gap. DD-RSH-CAM's share of exact exchange falls from 100% at short range to 10% at long range, which is the inverse of the crystal's electronic permittivity, and is half way between at 0.4 Å.", "At each structure's end our DFT code searched for a lower electronic state, with the net spin free. The atoms were held in that search, so it can miss a state that is lower only once they have moved. For the states that count it found none more than 0.03 eV lower.", "With r²SCAN+rVV10, VASP also relaxed the states that are stable or nearly so in a larger supercell, of 96 atoms whose images lie 14.8 Å apart, and corrected them likewise. That changed their energies by +0.01 eV at 0. In that cell they and the perfect crystal were last relaxed with four k-points in place of one, which by itself changed their energies by up to 0.01 eV. DD-RSH-CAM wasn't run in that cell, and its energies at those charges are given the same changes. Any other charge takes the change of the nearest one that was repeated.", "The defect is neutral at every Fermi level, with no level found in the gap. No positive state was found to be stable in the gap. No negative state was found to be stable in the gap.", "Counting from the valence-band top, the study from r²SCAN+rVV10's energies, in HSE06's gap of 1.4 eV, has no level in the gap.", "At a charge of 0, it has 4 Al at 2.70 Å, where Sb had 4 Al at 2.65 Å.", "The defect's own relaxation in DD-RSH-CAM gained 0.00 eV at 0."]}, "run_times": ["HSE06 single point, with a search for lower states, in our DFT code (48 atoms): 87 s on 8 vCPUs (AMD EPYC).", "HSE06 relaxation, with a search for lower states, in our DFT code (48 atoms): 15 s on one H200.", "HSE06 band edges of the host in our DFT code (8 atoms): 7 s on 16 vCPUs (AMD EPYC).", "HSE06 relaxation of the host's own cell in our DFT code (8 atoms): 12 s on 8 vCPUs (Intel Xeon).", "HSE06 band edges of the host in our DFT code (8 atoms): 7 s on 8 vCPUs (AMD EPYC).", "HSE06 relaxation, with a search for lower states, in our DFT code (48 atoms): 204 s on 8 vCPUs (Intel Xeon).", "DD-RSH-CAM single point, with a search for lower states, in our DFT code (48 atoms): 124 s on 8 vCPUs (AMD EPYC).", "DD-RSH-CAM relaxation, with a search for lower states, in our DFT code, 2 runs (48 atoms): 78 to 171 s each on 8 vCPUs (AMD EPYC).", "DD-RSH-CAM band edges of the host in our DFT code (8 atoms): 8 s on 16 vCPUs (AMD EPYC).", "DD-RSH-CAM relaxation of the host's own cell in our DFT code (8 atoms): 22 s on 8 vCPUs (Intel Xeon).", "DD-RSH-CAM band edges of the host in our DFT code (8 atoms): 44 s on 8 vCPUs (Intel Xeon).", "HSE06 single point of a reference in our DFT code, 2 runs (2 atoms): 16 to 18 s each on 8 vCPUs (AMD EPYC).", "r²SCAN+rVV10 single point, with a search for lower states, in our DFT code, 2 runs (48 atoms): 52 to 94 s each on 8 vCPUs (Intel Xeon).", "r²SCAN+rVV10 single point of a reference in our DFT code, 2 runs (2 atoms): 4 to 18 s each on 8 vCPUs (AMD EPYC, Intel Xeon)."]}